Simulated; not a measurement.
{"formula": "Pb5Zr4TiO15", "space_group": "Cm", "property": "surface energy and band edges", "of": {"face": "(1 1 0)", "terminations": ["4 O, with 5 Pb at 0.30 Å beneath it as cut", "O, with Ti at 1.82 Å beneath it as cut"]}, "method": {"name": "r²SCAN on a slab", "program": "dft"}, "notes": ["The cut parts a slightly buckled plane of atoms, and a face that ends in the whole plane can have very different values.", "The cut breaks 4.7 Zr–O (2.03 Å), 1.2 Pb–O (2.40 Å) and 1.2 Ti–O (2.38 Å) bonds per nm², besides 14.0 Pb–O (2.80 to 3.06 Å) contacts, for the two new faces together.", "The slab's two sides differ, so its energy and stress are their means, and any pair of numbers is in the order of the terminations.", "The slab is bare and stoichiometric. A learned potential (PET-OMat) chose its cut.", "The values leave out spin–orbit coupling.", "The remaining notes are on the crystal's structure and ground state.", "In a wide-gap oxide of Ti, V, Nb, Ta, Mo or W, the gap in r²SCAN is typically 0 to 15% below the measured edge of absorption, by our tests.", "With spin–orbit coupling a gap in r²SCAN is usually too narrow, so it needn't be nearer the real one than the gap without."], "caution": "Some of these results are doubtful; see the notes after them.", "structure": {"cell": {"a": 5.959, "b": 5.865, "c": 20.567, "beta": 90.74}, "sites": [["Pb", "2a", 0, 0, 0], ["Pb", "2a", 0.0004, 0, 0.204], ["Pb", "2a", -0.0019, 0, 0.7963], ["Pb", "2a", -0.0017, 0, 0.408], ["Pb", "2a", 0.9945, 0, 0.5936], ["Zr", "2a", 0.4425, 0, 0.704], ["Zr", "2a", 0.4457, 0, 0.315], ["Zr", "2a", 0.4443, 0, 0.9077], ["Zr", "2a", 0.4455, 0, 0.1115], ["Ti", "2a", 0.468, 0, 0.5099], ["O", "2a", 0.3956, 0, 0.6049], ["O", "2a", 0.4003, 0, 0.0126], ["O", "2a", 0.4, 0, 0.421], ["O", "2a", 0.3993, 0, 0.8088], ["O", "2a", 0.402, 0, 0.2165], ["O", "4b", 0.1554, 0.2525, 0.5147], ["O", "4b", 0.1613, 0.2368, 0.7122], ["O", "4b", 0.1637, 0.2364, 0.1196], ["O", "4b", 0.1655, 0.2375, 0.3231], ["O", "4b", 0.1624, 0.2363, 0.9157]], "relaxed_in": "r²SCAN", "starting_structure": "a calculated one from the Materials Project", "slab": {"atoms": 125, "thickness_A": 20.9, "surface_cell": {"a": 4.18, "b": 20.57, "gamma": 89.5}}}, "values": {"mean_surface_energy_J_per_m2": null, "ionisation_energy_eV": null, "electron_affinity_eV": null}, "ground_state": {"method": "r²SCAN", "program": "dft", "energy_above_hull_meV_per_atom": 34, "magnetic_order": "none"}, "notes_on_the_results": {"notes": ["As cut, the slab has an electric field inside, from a polar cut or from charge that passes between its sides, and it wasn't relaxed. Another termination of this face needn't have one. Such a field tilts a slab's levels, and makes its energy depend on its thickness. So its figures are unreliable, and none is given as a value."], "on_the_method": {"known_error": "None applies, since it gives no value."}}, "run_times": {"this_property": ["The learned potential PET-OMat, first guess at the structure, which DFT may not use (25 atoms): 12 s on 4 vCPUs (Intel Xeon).", "The learned potential PET-OMat, screening and relaxations of candidate slabs, 6 runs (at most 128 atoms): from 95 s (1 face) to 7.2 min (14 faces) on 16 vCPUs, summing to 18 min.", "r²SCAN single point, 29 runs: from 18 s (50 atoms, 32 k-points) to 11 min (125 atoms, 39 k-points, cell with vacuum) on 16 vCPUs (AMD EPYC), summing to 2.0 h.", "r²SCAN single point, 3 runs (25 atoms): from 27 s (50 k-points) to 37 s (35 k-points) on 4 vCPUs (AMD EPYC), summing to 1.7 min.", "r²SCAN single point, 3 runs (25 atoms, 30 k-points): 18 to 27 s each on 4 vCPUs, summing to 66 s.", "r²SCAN single point with band energies (25 atoms, 25 k-points, bands at 1 k-point): 18 s on 4 vCPUs (AMD EPYC).", "HSE06 single point with band energies (25 atoms, 25 k-points, bands at 4 k-points): 48 s on 16 vCPUs (AMD EPYC).", "Together these used 37 vCPU-hours.", "These runs were for 12 cuts of its faces together."]}}